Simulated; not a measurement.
{"formula": "Y2Rh6P", "space_group": "Fm-3m", "property": "relaxed structure and formation energy", "method": {"name": "r²SCAN", "program": "dft", "known_error": "On alloys and other crystals with few anions or none in our tests, it missed measured formation enthalpies by 0.05 eV per atom and volumes by 1.5% on average. Its competing phases and elements may have used any of our builds. Put on one zero, their energies agreed within 0.13 meV per atom in nine of ten, but about one magnetic run in fifty ended in another state."}, "notes": ["A learned potential took the relaxation's first steps, and DFT finished it. No distortion of lower symmetry was looked for, except any that an order of spins or orbitals brings, so the crystal may be unstable against one.", "The hull is built from a list of measured and predicted phases of these elements, in the same method. Most of those were relaxed by a learned potential and then loosely by DFT, which in a few left the potential's cell as it was.", "In our tests the cohesive energies of 22 transition metals missed by 0.4 eV per atom on average, and a compound carries its elements' errors in proportion.", "The states at the Fermi level are averaged over about 0.1 eV.", "The formation energy is relative to hcp Y (ferromagnetic in r²SCAN, unlike the real metal; the moments lower that metal by about 40 meV per Y atom), fcc Rh and black P (measured enthalpies usually start from red P or else from white P, which lies higher).", "Our list of phases has no other structure of this formula, so none was compared.", "This is the lowest state found from seven collinear starts."], "structure": {"cell": {"a": 8.356}, "sites": [["Y", "8c", 0.25, 0.25, 0.25], ["Rh", "24e", 0.2665, 0, 0], ["P", "4a", 0, 0, 0]], "relaxed_in": "r²SCAN", "before_relaxation": {"source": "a calculated one from the Alexandria database", "space_group": "Fm-3m", "cell": {"a": 8.425}, "sites": [["Y", "8c", 0.25, 0.25, 0.25], ["Rh", "24e", 0.2665, 0, 0], ["P", "4a", 0, 0, 0]]}}, "values": {"formation_energy_eV_per_atom": -0.886, "energy_above_hull_meV_per_atom": 0, "cohesive_energy_eV_per_atom": 5.8, "band_gap_eV": 0.0, "states_at_fermi_level_per_eV_per_atom": 0.87, "unenhanced_sommerfeld_coefficient_mJ_per_K2_per_mol_of_atoms": 2.06, "density_g_per_cm3": 9.41, "volume_Å3_per_atom": 16.2, "magnetic_order": "none", "dimensions_of_bonding": 3, "is_polar": false, "nearest_neighbours_Å": {"Rh–P": 2.23, "Y–Rh": 2.96}, "neighbours": {"Y": "12 Rh at 2.96 Å [cuboctahedron]", "Rh": "1 P at 2.23 Å, 4 Rh at 2.76 Å and 4 Y at 2.96 Å", "P": "6 Rh at 2.23 Å [PRh₆ octahedron]"}, "lowest_mixture_of_other_formulas": [{"formula": "Y3Rh7P2", "space_group": "Cmmm", "share_of_atoms": 0.667, "formation_energy_eV_per_atom": -1.035, "structure_is_by_analogy": true}, {"formula": "YRh3", "space_group": "P6_3/mmc", "share_of_atoms": 0.222, "formation_energy_eV_per_atom": -0.598, "structure_is_from": "the Materials Project"}, {"formula": "Rh", "share_of_atoms": 0.111}], "energy_above_that_mixture_meV_per_atom": -63}, "notes_on_the_results": {"notes": ["The relaxed crystal is itself among the listed phases, one from Alexandria."]}, "run_times": {"relaxation_and_ground_state": ["The learned potential PET-MAD, first guess at the structure, which DFT may not use (9 atoms): 16 s on 4 vCPUs (AMD EPYC).", "r²SCAN single point, 18 runs: from 6 s (9 atoms, 6×6×6 k-mesh, light settings) to 37 s (18 atoms, 108 k-points, spin-polarised, light settings) on 4 vCPUs (AMD EPYC), summing to 5.1 min.", "r²SCAN relaxation (9 atoms, 7×7×7 k-mesh, 4 steps): 11 s on 4 vCPUs (AMD EPYC).", "r²SCAN single point with band energies (9 atoms, 7×7×7 k-mesh, bands at 68 k-points): 14 s on 4 vCPUs (AMD EPYC).", "Together these used 23 vCPU-minutes."]}}